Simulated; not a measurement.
{"formula": "Ca2Mg3", "space_group": "P4/mmm", "property": "electric field gradients and quadrupole couplings", "method": {"name": "r²SCAN", "program": "dft", "known_error": "In our tests on 74 crystals, 83 quadrupole couplings of various elements lay typically 10% from the measured ones, and within 25% four times in five, though small ones can be far off."}, "notes": ["The gradients are for atoms at rest. Vzz is the tensor's principal value of largest size. A coupling is the size of eQVzz/h, for the isotope's tabulated quadrupole moment Q (Stone, IAEA, INDC(NDS)-0833, 2021). A site's number counts its element's sites in the structure's order."], "caution": "Some of these results are doubtful; see the notes after them.", "values": {"sites": {"Ca1": {"Vzz_1e21_V_per_m2": -0.32, "asymmetry": 0.0, "isotope": "43Ca", "quadrupole_coupling_size_MHz": 0.316, "highest_NQR_line_MHz": 0.068}, "Ca2": {"Vzz_1e21_V_per_m2": -0.25, "asymmetry": 0.0, "isotope": "43Ca", "quadrupole_coupling_size_MHz": 0.244, "highest_NQR_line_MHz": 0.052}, "Mg1": {"Vzz_1e21_V_per_m2": -0.35, "asymmetry": 0.0, "Vzz_axis": "along c", "isotope": "25Mg", "quadrupole_coupling_size_MHz": 1.68, "highest_NQR_line_MHz": 0.504}, "Mg2": {"Vzz_1e21_V_per_m2": -0.06, "asymmetry": 0.0, "Vzz_axis": "along c", "isotope": "25Mg", "quadrupole_coupling_size_MHz": 0.265, "highest_NQR_line_MHz": 0.08}, "Mg3": {"Vzz_1e21_V_per_m2": -0.36, "asymmetry": 0.0, "Vzz_axis": "along c (towards a neighbouring Mg)", "isotope": "25Mg", "quadrupole_coupling_size_MHz": 1.73, "highest_NQR_line_MHz": 0.519}, "Mg4": {"Vzz_1e21_V_per_m2": 0.1, "asymmetry": 0.0, "Vzz_axis": "along c", "isotope": "25Mg", "quadrupole_coupling_size_MHz": 0.489, "highest_NQR_line_MHz": 0.147}}}, "structure": {"cell": {"a": 3.846, "c": 19.932}, "sites": [["Ca", "2g", 0, 0, 0.1886], ["Ca", "2g", 0, 0, 0.3955], ["Mg", "1a", 0, 0, 0], ["Mg", "1d", 0.5, 0.5, 0.5], ["Mg", "2h", 0.5, 0.5, 0.0819], ["Mg", "2h", 0.5, 0.5, 0.2918]], "relaxed_in": "r²SCAN", "starting_structure": "a calculated one from the Alexandria database"}, "ground_state": {"method": "r²SCAN", "program": "dft", "energy_above_hull_meV_per_atom": 65, "magnetic_order": "none"}, "notes_on_the_results": {"notes": ["At Mg2, a coarser mesh of k-points changes the gradient by 15%.", "At Ca1 and Ca2, a coarser mesh of k-points may change the gradient by up to a quarter, or by 0.04 × 10²¹ V/m² where it is small."]}, "run_times": {"this_property": ["r²SCAN single point with electric field gradients, 2 runs (10 atoms): 9 s (676 k-points) and 16 s (1,350 k-points) on 16 vCPUs (AMD EPYC)."]}}